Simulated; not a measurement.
{"formula": "CoAuTe4", "space_group": "P2/m", "property": "plasma frequency and Fermi velocity", "method": {"name": "r²SCAN+rVV10", "program": "The DFT code and BoltzTraP2 26.3.1", "known_error": "In our tests on 28 metals, its plasma frequencies missed the measured ones by 13% in the median and were mostly too high, most of all in the magnets Fe and FeSn, at 1.7 and 2.6 times the measured."}, "notes": ["BoltzTraP2 interpolated the bands from 981 irreducible k-points. The sums over the Fermi surface are at 300 K, without spin–orbit coupling. The plasma frequency is Drude's, unscreened. All electrons are taken to have one mean free path λ, which isn't calculated. Correlations that make electrons heavier are left out.", "These are the figures of the magnetic order that is given, and can change much with that order."], "caution": "The crystal's structure or ground state is in some doubt; see the notes after the results.", "structure": {"cell": {"a": 5.26, "b": 3.948, "c": 7.31, "beta": 89.02}, "sites": [["Co", "1a", 0, 0, 0], ["Au", "1f", 0, 0.5, 0.5], ["Te", "2m", 0.2282, 0, 0.6883], ["Te", "2n", 0.2747, 0.5, 0.1158]], "relaxed_in": "r²SCAN+rVV10", "starting_structure": "a calculated one, made by putting other elements into a structure from the Materials Project or the Crystallography Open Database and relaxing it with the learned potential PET-OMat"}, "values": {"plasma_frequency_eV": 2.26, "rms_fermi_velocity_1e5_m_per_s": 4.48, "resistivity_times_mean_free_path_1e-16_ohm_m2": 46.8, "lowest_plasma_frequency_eV": 1.61, "highest_plasma_frequency_eV": 2.62, "resistivity_times_mean_free_path_along_best_axis_1e-16_ohm_m2": 36.7, "resistivity_times_mean_free_path_along_worst_axis_1e-16_ohm_m2": 88.0, "spin_polarisation_of_current_percent": 45}, "ground_state": {"method": "r²SCAN+rVV10", "program": "dft", "energy_above_hull_meV_per_atom": 6, "magnetic_order": "ferromagnetic"}, "notes_on_the_results": {"notes": ["The plasma frequency is 2.62 eV along b, 2.43 at 25° from [101] and 1.61 at 7° from [10−1], with a root mean square of 2.26.", "The resistivity times λ is 36.7 × 10⁻¹⁶ Ω m² along b, 39.3 at 23° from [101] and 88.0 at 4° from [10−1], with a harmonic mean of 46.8.", "The mean plasma frequency is 1.93 eV for the majority spin and 1.19 eV for the minority spin, which add in squares. In these sums the two spins have 0.18 and 0.06 states per eV and atom, with root-mean-square velocities of 4.41 and 4.68 × 10⁵ m/s. With one relaxation time, the current's spin polarisation is 45%, in favour of the majority spin.", "The remaining notes are on the crystal's structure and ground state.", "DFT often gives a metal weak moments that the real one lacks, so this one's may not be real."]}, "run_times": {"this_property": ["r²SCAN+rVV10 single point with band energies, 5 runs (6 atoms, 560 k-points, spin-polarised): from 25 s (bands at 144 k-points) to 43 s (bands at 981 k-points) on 16 vCPUs (AMD EPYC), summing to 2.7 min.", "BoltzTraP2, band interpolation and Boltzmann transport, 3 runs (6 atoms, 8 bands): from 4 s (144 irreducible k-points) to 8 s (981 irreducible k-points) on 4 vCPUs (AMD EPYC), summing to 17 s.", "Together these used 44 vCPU-minutes."]}}